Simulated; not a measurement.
{"material": "amorphous Y₂Si₂O₇", "nominal_atomic_percent": {"O": 63.64, "Si": 18.18, "Y": 18.18}, "how_its_cells_were_made": "The learned potential PET-MAD-S 1.6 cooled 6 melts of about 99 atoms (starting temperature 3600 to 4300 K) at 80 to 95 K/ps, with its pressure corrected to DFT's, to 45% of their starting temperature, and then to 300 K in a few ps. VASP, in r²SCAN+rVV10 without spin, then relaxed each glass's atoms and volume at 0 K. Springs kept the hot anions from pairing. So fast a quench leaves more disorder than a real glass has, and the composition may really crystallise or unmix.", "cell": "Number 4 of 6. One cell's values scatter about the glass's.", "atoms_in_the_cell": {"O": 63, "Si": 18, "Y": 18}, "structure": {"method": "A learned potential's quench, last relaxed in r²SCAN+rVV10 by our DFT code.", "cubic_cell_side_angstrom": 10.874, "positions_angstrom": {"O": [[1.16, 1.07, 1.34], [0.03, 1.48, 5.9], [9.15, 6.52, 3.66], [1.37, 8.0, 5.01], [7.67, 9.76, 7.14], [10.27, 5.55, 7.09], [3.52, 0.27, 8.64], [0.66, 10.65, 3.94], [4.52, 2.83, 9.24], [0.89, 9.86, 8.42], [9.39, 1.46, 3.71], [5.59, 2.37, 5.52], [9.14, 2.83, 0.91], [4.43, 6.58, 4.42], [4.4, 8.16, 1.67], [10.75, 4.46, 9.39], [5.72, 0.09, 3.49], [7.43, 8.18, 2.44], [5.65, 5.42, 8.58], [7.33, 5.42, 2.14], [0.85, 2.43, 3.56], [3.44, 9.35, 4.13], [7.61, 7.1, 8.52], [3.79, 4.69, 7.12], [0.25, 4.78, 1.81], [6.28, 7.76, 10.73], [2.45, 10.27, 6.26], [9.28, 4.01, 5.06], [7.81, 2.27, 9.6], [8.05, 1.75, 6.79], [4.08, 1.0, 0.29], [10.84, 8.92, 2.05], [8.33, 9.81, 4.6], [4.7, 4.08, 3.59], [2.09, 5.4, 0.19], [9.12, 6.95, 1.01], [2.51, 3.32, 1.7], [1.3, 3.89, 7.25], [3.84, 7.3, 9.96], [3.5, 8.0, 6.65], [6.22, 0.62, 8.34], [7.29, 0.87, 1.0], [10.43, 8.28, 10.13], [7.89, 9.48, 9.77], [3.19, 1.15, 2.99], [2.52, 4.61, 4.91], [7.56, 5.2, 10.4], [2.71, 5.75, 2.65], [1.85, 9.45, 10.74], [6.45, 3.3, 0.81], [5.62, 8.87, 8.38], [10.43, 1.67, 8.51], [10.24, 10.79, 10.47], [9.33, 7.98, 6.08], [1.66, 6.23, 8.61], [5.45, 10.29, 6.02], [6.77, 7.77, 5.55], [2.9, 2.25, 6.2], [2.09, 2.13, 9.59], [7.91, 4.51, 7.8], [5.1, 5.63, 0.63], [6.44, 4.87, 5.47], [7.05, 2.92, 3.51]], "Si": [[2.67, 3.84, 6.33], [3.61, 5.3, 3.91], [1.86, 4.81, 1.65], [6.88, 8.33, 9.35], [4.8, 7.3, 0.38], [1.93, 1.99, 2.4], [10.87, 1.19, 4.32], [6.58, 4.93, 0.78], [2.64, 8.83, 5.49], [3.63, 1.52, 9.71], [7.23, 5.53, 8.84], [5.99, 3.64, 4.53], [8.0, 8.82, 5.83], [0.58, 5.18, 8.07], [8.25, 6.79, 2.35], [7.74, 2.26, 0.33], [6.07, 10.19, 7.46], [0.42, 9.63, 9.95]], "Y": [[7.47, 1.0, 4.73], [8.6, 0.44, 8.64], [0.11, 2.26, 10.5], [6.24, 2.78, 7.77], [5.33, 1.52, 1.91], [3.54, 5.02, 9.4], [10.44, 8.61, 4.19], [1.5, 0.99, 7.56], [1.92, 9.88, 2.05], [8.57, 5.89, 5.78], [9.44, 3.64, 3.02], [3.01, 8.99, 8.68], [8.99, 9.24, 0.86], [3.93, 0.64, 5.03], [5.51, 8.69, 3.57], [5.09, 6.49, 6.51], [0.0, 6.24, 10.76], [9.73, 3.15, 6.99]]}}, "density": {"method": "The volume that VASP's r²SCAN+rVV10 gave after the learned potential's quench.", "known_error": "It was 4% from the measured density (root mean square) in 45 oxide glasses and dense films.", "g_per_cm3": 4.02}, "thermal_conductivity": {"method": "Calculated by the harmonic theory of Allen and Feldman, in r²SCAN+rVV10 without spin, by our plane-wave PAW DFT code. That relaxed the cell's atoms again at its volume, to 0.003 eV/Å, and found its force constants by perturbation theory, at 500 eV and Γ. They were interpolated to 4×4×4 wavevectors, with the long-ranged forces of the Born charges. A mode's diffusivity sums its couplings to the others by the heat flux, and we gave that sum's delta function a Gaussian's standard deviation of 1.2 meV, which is four spacings of the lower half of the modes. The modes have Bose–Einstein statistics, and the structure is frozen at every temperature. Anharmonicity, the long free paths of sound waves, any electrons' heat and a film's interfaces are left out.", "known_error": "It usually reads low, and it failed its check on films. For about 55 bulk oxide glasses at room temperature, it gave a median 0.8 of the measured value, and 0.65 to 1.1 for eight in ten. About a quarter of those were measured as diffusivities, which we multiplied by our own heat capacities. For 19 oxide and nitride films the median was 0.8 too, but that range was 0.5 to 1.6, and it predicted the changes between one laboratory's films no better than assuming none. In–Zn and In–Ga–Zn oxides read 0.45 to 0.75, and no oxide of Hf or Zr could be checked. Other temperatures are nearly unchecked, and the cold values can be much lower still, as Si₃N₄'s was at 100 K.", "at_300_k_w_per_m_k": 0.76, "along_x_y_and_z_at_300_k_w_per_m_k": [0.753, 0.72, 0.807], "by_temperature_w_per_m_k": {"100 K": 0.416, "150 K": 0.556, "200 K": 0.649, "250 K": 0.713, "300 K": 0.76, "400 K": 0.822, "500 K": 0.86, "600 K": 0.883}}, "dielectric_response": {"method": "Perturbation theory in r²SCAN+rVV10 by our DFT code, on a shifted 2×2×2 mesh, with the ions' part from the harmonic modes at Γ. One soft mode can dominate that part in a cell.", "known_error": "These weren't themselves checked against measurements. In 356 oxide cells both constants were a median 2% above those of a method in VASP, whose static constant erred by about 25% against measured oxides. That one was 1.6 to 1.8 times too high for five of nine films with much La or Zr, and only 0.4 to 0.6 of the four highest measured constants, those of Nb₂O₅, SrTa₂O₆, LaLuO₃ and a bismuth borate.", "electronic_dielectric_constant": 3.13, "static_dielectric_constant": 10.8, "mean_born_charges_e": {"O": -1.97, "Si": 3.18, "Y": 3.72}}, "run_times": ["r²SCAN+rVV10 relaxation, perturbation theory with a field and Allen–Feldman sums in our DFT code (99 atoms): 490 s on 16 vCPUs (AMD EPYC)."]}